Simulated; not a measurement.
{"formula": "Sc3CoSn2", "space_group": "Pnma", "property": "Bader charges", "method": {"name": "r²SCAN, with Bader's analysis of the density", "program": "our DFT code", "known_error": "In our tests on over 100 crystals, our DFT code's and VASP's mean charges of an element differed by 0.01 e in the median, and by about 0.3 e at most, in perchlorates, where our DFT code's match a calculation with all the electrons."}, "notes": ["Sites are numbered by element in the order of the structure's list, and are given only where an element's atoms differ by 0.05 e or more.", "A Bader charge is not an oxidation state: in a salt it's usually smaller, and in an alloy it also counts how the atoms share the space.", "Our own script averages the atoms' charges, and gives any maximum of the density on a bond between two like atoms of a non-metal or metalloid to those atoms.", "Electrons between the atoms, as in an electride, count as an atom's unless the density has a maximum there.", "The values leave out spin–orbit coupling.", "The remaining notes are on the crystal's structure and ground state.", "r²SCAN puts the magnetic metals Cr, Fe and Co too low in energy beside many of their compounds, so one that has been made can seem unstable, most of all where that element is among its competing phases.", "r²SCAN can give a metal moments that are too large, or that the real one lacks, and can choose the wrong order."], "caution": "The crystal's structure or ground state is in some doubt; see the notes after the results.", "structure": {"cell": {"a": 11.463, "b": 4.366, "c": 10.126}, "sites": [["Sc", "4c", 0.0536, 0.25, 0.1425], ["Sc", "4c", 0.2405, 0.25, 0.803], ["Sc", "4c", 0.3544, 0.25, 0.0737], ["Co", "4c", 0.119, 0.25, 0.391], ["Sn", "4c", 0.0011, 0.25, 0.667], ["Sn", "4c", 0.3223, 0.25, 0.5031]], "relaxed_in": "r²SCAN", "starting_structure": "a guess, made by putting other elements into a known structure and scaling its cell"}, "values": {"mean_charges_e": {"Sc": 1.43, "Co": -1.07, "Sn": -1.61}, "charges_of_unlike_sites_e": {"Sc1": 1.47, "Sc2": 1.42, "Sc3": 1.39, "Sn1": -1.37, "Sn2": -1.85}, "mean_basin_volumes_Å3": {"Sc": 13.0, "Co": 19.6, "Sn": 34.1}}, "ground_state": {"method": "r²SCAN", "program": "our DFT code", "energy_above_hull_meV_per_atom": 55, "magnetic_order": "antiferromagnetic", "kind_of_order_is_decided_in_this_method": false}, "notes_on_the_results": {"notes": ["The remaining notes are on the crystal's structure and ground state.", "The magnetic order is undecided, since the lowest states are too close to rank with confidence."]}, "run_times": {"this_property": ["Our DFT code, r²SCAN single point with Bader charges (24 atoms, 192 k-points, spin-polarised): 3.8 min on 16 vCPUs (Intel Xeon)."]}}